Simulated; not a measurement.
{"formula": "Sc3FeC4", "space_group": "Immm", "property": "electric field gradients and quadrupole couplings", "method": {"name": "r²SCAN", "program": "dft", "known_error": "In our tests on 74 crystals, none a known magnet or with a U, 83 quadrupole couplings lay typically 10% from the measured ones, but small ones can be far off, and in four salts with nearly degenerate d orbitals Fe's Mössbauer splittings were mostly 1.6 to 3 times too large."}, "notes": ["The gradients are for atoms at rest. Vzz is the tensor's principal value of largest size. A coupling is the size of eQVzz/h, for the isotope's tabulated quadrupole moment Q (Stone, IAEA, INDC(NDS)-0833, 2021). A site's number counts its element's sites in the structure's order.", "The gradients are those of the magnetic state, whose order, uneven filling of the orbitals or slight distortion can give a site a gradient or an asymmetry that the structure's symmetry forbids. Where it makes a site's atoms differ, the largest is given. An NQR line leaves out the hyperfine field of that order, which would split it.", "The remaining notes are on the crystal's structure and ground state.", "r²SCAN can give a metal moments that are too large, or that the real one lacks, and can choose the wrong order."], "caution": "Some of these results are doubtful; see the notes after them.", "structure": {"cell": {"a": 3.448, "b": 4.375, "c": 11.918}, "sites": [["Sc", "2a", 0, 0, 0], ["Sc", "4j", 0.5, 0, 0.3115], ["Fe", "2c", 0.5, 0.5, 0], ["C", "8l", 0, 0.3336, 0.3762]], "relaxed_in": "r²SCAN", "starting_structure": "a measured one from the Crystallography Open Database"}, "values": {"sites": {"Sc1": {"Vzz_1e21_V_per_m2": 3.06, "asymmetry": 0.88, "Vzz_axis": "along c", "isotope": "45Sc", "quadrupole_coupling_size_MHz": 16.3, "highest_NQR_line_MHz": 3.2}, "Sc2": {"Vzz_1e21_V_per_m2": -1.9, "asymmetry": 0.61, "Vzz_axis": "along c", "isotope": "45Sc", "quadrupole_coupling_size_MHz": 10.1, "highest_NQR_line_MHz": 2.08}, "Fe": {"Vzz_1e21_V_per_m2": 3.22, "asymmetry": 0.46}, "C": {"Vzz_1e21_V_per_m2": 1.15, "asymmetry": 0.79}}}, "ground_state": {"method": "r²SCAN", "program": "dft", "energy_above_hull_meV_per_atom": 0, "magnetic_order": "antiferromagnetic"}, "notes_on_the_results": {"notes": ["At Fe and C, a coarser mesh of k-points may change the gradient by up to a quarter, or by 0.04 × 10²¹ V/m² where it is small.", "Where the asymmetry is near 1, Vzz's sign and axis say little."]}, "run_times": {"this_property": ["r²SCAN single point with electric field gradients, 2 runs (16 atoms, spin-polarised): 27 s (576 k-points) and 61 s (1,152 k-points) on 16 vCPUs (AMD EPYC)."]}}